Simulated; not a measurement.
{"formula": "HfRu5Al4", "space_group": "P4/mmm", "property": "electric field gradients and quadrupole couplings", "method": {"name": "r²SCAN", "program": "dft", "known_error": "In our tests on 74 crystals, 83 quadrupole couplings of various elements lay typically 10% from the measured ones, and within 25% four times in five, though small ones can be far off."}, "notes": ["The gradients are for atoms at rest. Vzz is the tensor's principal value of largest size. A coupling is the size of eQVzz/h, for the isotope's tabulated quadrupole moment Q (Stone, IAEA, INDC(NDS)-0833, 2021). A site's number counts its element's sites in the structure's order.", "Spin–orbit coupling is left out, which can move the gradients at and beside Hf. In our tests it moved some heavy elements' by next to nothing, and Bi's in Bi₂Se₃ by over half."], "caution": "Some of these results are doubtful; see the notes after them.", "values": {"sites": {"Hf": {"Vzz_1e21_V_per_m2": -0.99, "asymmetry": 0.0, "isotope": "177Hf", "quadrupole_coupling_size_MHz": 80.6, "highest_NQR_line_MHz": 17.3}, "Ru1": {"Vzz_1e21_V_per_m2": -1.97, "asymmetry": 0.0, "isotope": "101Ru", "quadrupole_coupling_size_MHz": 21.9, "highest_NQR_line_MHz": 6.57}, "Ru2": {"Vzz_1e21_V_per_m2": 1.36, "asymmetry": 0.0, "isotope": "101Ru", "quadrupole_coupling_size_MHz": 15.2, "highest_NQR_line_MHz": 4.55}, "Ru3": {"Vzz_1e21_V_per_m2": -2.13, "asymmetry": 0.0, "isotope": "101Ru", "quadrupole_coupling_size_MHz": 23.6, "highest_NQR_line_MHz": 7.09}, "Al1": {"Vzz_1e21_V_per_m2": -0.36, "asymmetry": 0.0, "Vzz_axis": "along c (towards a neighbouring Al)", "isotope": "27Al", "quadrupole_coupling_size_MHz": 1.29, "highest_NQR_line_MHz": 0.387}, "Al2": {"Vzz_1e21_V_per_m2": -0.07, "asymmetry": 0.0, "Vzz_axis": "along c (towards a neighbouring Al)", "isotope": "27Al", "quadrupole_coupling_size_MHz": 0.254, "highest_NQR_line_MHz": 0.076}}}, "structure": {"cell": {"a": 3.058, "c": 15.002}, "sites": [["Hf", "1a", 0, 0, 0], ["Ru", "1d", 0.5, 0.5, 0.5], ["Ru", "2h", 0.5, 0.5, 0.1098], ["Ru", "2h", 0.5, 0.5, 0.3049], ["Al", "2g", 0, 0, 0.2084], ["Al", "2g", 0, 0, 0.4025]], "relaxed_in": "r²SCAN", "starting_structure": "a calculated one from the Alexandria database"}, "ground_state": {"method": "r²SCAN", "program": "dft", "energy_above_hull_meV_per_atom": 31, "magnetic_order": "none"}, "notes_on_the_results": {"notes": ["At Al2, a coarser mesh of k-points changes the gradient by 23%.", "By Löwdin's projections, Al1's p orbital along the axis of Vzz holds 0.75 electrons, and the two across it 0.71 each on average; Al2's p orbital along the axis of Vzz holds 0.71 electrons, and the two across it 0.71 each on average. These counts move charge from anions to cations, so they compare only between sites with like neighbours, and to about 0.03 electron. In our tests an imbalance of under 0.2 electron followed the gradient poorly.", "At Hf, Ru1, Ru2 and Ru3, a coarser mesh of k-points may change the gradient by up to a quarter, or by 0.04 × 10²¹ V/m² where it is small."]}, "run_times": {"this_property": ["r²SCAN single point with electric field gradients (10 atoms, 2,888 k-points): 13 s on 16 vCPUs (AMD EPYC).", "r²SCAN single point with electric field gradients (10 atoms, 1,350 k-points): 30 s on 4 vCPUs (AMD EPYC).", "r²SCAN single point (10 atoms, 676 k-points): 24 s on 4 vCPUs (AMD EPYC).", "Together these used 7.1 vCPU-minutes."]}}